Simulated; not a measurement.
{"formula": "CsNa4Ag3F12", "space_group": "Im-3", "property": "band gap", "method": {"name": "HSE06, without phonons or spin–orbit coupling", "program": "dft", "known_error": "In our tests HSE06 and r²SCAN disagreed on which magnets are half-metals, as on Co₂MnSi and Co₂FeSi, and we have no test of one spin's gap against measurement."}, "notes": ["HSE06 exaggerates a metal's splitting of the spins, and can make a half-metal of one that really has no such gap, or no moments.", "The calculation keeps the crystal's symmetry, so it could miss a gap that needs orbitals or charges to order, or atoms to pair.", "The remaining notes are on the crystal's structure and ground state.", "Without a U, r²SCAN can turn an insulating oxide or halide with moments into a metal.", "r²SCAN can give a metal moments that are too large, or that the real one lacks, and can choose the wrong order."], "caution": "The crystal's structure or ground state is in some doubt; see the notes after the results.", "values": {"band_gap_eV": 0.0, "gap_of_one_spin_eV": 3.98, "sizes_of_the_largest_moments_within_atomic_spheres_μB": {"Ag": 0.42}}, "structure": {"cell": {"a": 8.345}, "sites": [["Cs", "2a", 0, 0, 0], ["Na", "8c", 0.25, 0.25, 0.25], ["Ag", "6b", 0, 0.5, 0.5], ["F", "24g", 0, 0.1713, 0.3269]], "relaxed_in": "r²SCAN", "starting_structure": "a calculated one from the Alexandria database"}, "ground_state": {"method": "r²SCAN", "program": "dft", "energy_above_hull_meV_per_atom": 10, "band_gap_eV": 0.0, "magnetic_order": "ferromagnetic", "kind_of_order_is_decided_in_this_method": false}, "notes_on_the_results": {"notes": ["The bands touch, cross or nearly do, so any gap is under 0.05 eV.", "The band edges aren't followed once the gap has closed, so how far the bands overlap or have crossed is unknown.", "It is a half-metal in HSE06: the minority spin has a gap of 3.98 eV, with the Fermi level about 1.8 eV above the gap's lower edge.", "In r²SCAN it is a half-metal too.", "The remaining notes are on the crystal's structure and ground state.", "The magnetic order is undecided, since the lowest states are too close to rank with confidence.", "The ground state's Fermi level lies less than 0.1 eV above a gap of about 1.3 eV, with 2 electrons between them for every 20 atoms, and less than 0.1 eV below a gap of about 0.9 eV, with 1 hole between them for every 20 atoms."]}, "run_times": {"this_property": ["HSE06 single point with band energies (20 atoms, 4×4×4 k-mesh, bands at 6 k-points, spin-polarised): 1.7 min on 16 vCPUs (Intel Xeon).", "HSE06 single point with band energies (20 atoms, 4×4×4 k-mesh, bands at 6 k-points, spin-polarised): 1.9 min on 32 vCPUs (Intel Xeon).", "PBEsol+U single point, 2 runs (20 atoms, 2×2×2 k-mesh, spin-polarised): 9 to 14 s each on 4 vCPUs (Intel Xeon).", "PBEsol+U search for the lowest filling of the orbitals (20 atoms, 2×2×2 k-mesh, spin-polarised, light settings): 51 s on 4 vCPUs (Intel Xeon).", "Together these used 93 vCPU-minutes."]}}